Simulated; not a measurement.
{"formula": "Sr2Ga2S5", "space_group": "Pbca", "property": "surface energy and band edges", "of": {"face": "(1 0 0)", "termination": "half a plane of Sr2S2, with S at 0.16 Å beneath it as cut"}, "method": {"name": "r²SCAN on a slab, with HSE06 for the band edges that are marked so", "program": "dft", "known_error": "In our tests on ten faces, ionisation energies were on average 0.4 eV off in HSE06 and 0.8 in r²SCAN, and up to 1.1 and 1.7 too low (MgO), and seven faces' affinities 0.3 and 0.4 eV off on average, and up to 0.9 and 1.2; the surface energy is untested."}, "notes": ["The cut leaves half of one plane on each side, and a face that ends in a whole plane can have very different values.", "The slab is bare and stoichiometric. A learned potential (PET-OMat) chose its cut and starting positions, from which r²SCAN relaxed it, with its middle held. A reconstruction may have been missed.", "The remaining notes are on the crystal's structure and ground state.", "The gap in r²SCAN is typically 20 to 30% too narrow, by our tests."], "caution": "Some of these results are doubtful; see the notes after them.", "structure": {"cell": {"a": 11.202, "b": 12.569, "c": 12.065}, "sites": [["Sr", "8c", -0.0005, 0.1972, 0.0236], ["Sr", "8c", 0.2478, 0.191, 0.7455], ["Ga", "8c", 0.06, 0.5485, 0.2039], ["Ga", "8c", 0.2245, 0.0273, 0.4633], ["S", "8c", 0.0067, 0.7181, 0.2235], ["S", "8c", 0.0709, 0.5635, 0.8834], ["S", "8c", 0.0964, 0.0243, 0.8788], ["S", "8c", 0.2355, 0.2045, 0.4851], ["S", "8c", 0.2484, 0.0396, 0.1375]], "relaxed_in": "r²SCAN", "starting_structure": "a measured one from the Crystallography Open Database", "slab": {"atoms": 144, "thickness_A": 22.4, "surface_cell": {"a": 12.06, "b": 12.57, "gamma": 90.0}}}, "values": {"surface_energy_J_per_m2": 0.48, "ionisation_energy_eV": 5.3, "electron_affinity_eV": 2.14, "ionisation_energy_hse06_eV": 5.69, "electron_affinity_hse06_eV": 1.97, "gap_at_face_eV": 3.16, "tensile_surface_stress_averaged_over_directions_N_per_m": 0.2, "outer_atoms_move_out_from_slab_middle_A": {"Sr": -0.29, "S": -0.14}}, "ground_state": {"method": "r²SCAN", "program": "dft", "energy_above_hull_meV_per_atom": 7, "magnetic_order": "none"}, "notes_on_the_results": {"notes": ["Relaxing moves Ga atoms by up to 1.1 Å, so the values are of a face that has rearranged, and may no longer end as it was cut.", "The cut breaks 7.9 Sr–S (2.96 to 3.08 Å) and 2.6 Ga–S (2.34 Å) bonds per nm², besides 5.3 Sr–S (3.63 to 3.69 Å) contacts, for the two new faces together.", "Another cut of this face gives 0.55 J/m²."]}, "run_times": {"this_property": ["The learned potential PET-OMat, first guess at the structure, which DFT may not use (72 atoms): 16 s on 4 vCPUs (AMD EPYC).", "The learned potential PET-OMat, screening and relaxations of candidate slabs, 4 runs: from 1.7 min (at most 128 atoms, 1 face) to 12 min (at most 200 atoms, 9 faces) on 16 vCPUs (AMD EPYC), summing to 19 min.", "r²SCAN relaxation in a fixed cell (72 atoms, 4 k-points, cell with vacuum, 5 steps): 3.8 min on 4 vCPUs (Intel Xeon 6975P-C).", "r²SCAN relaxation in a fixed cell, 11 runs (4 k-points, cell with vacuum): from 64 s (72 atoms, 5 steps) to 5.0 min (144 atoms, 7 steps) on 16 vCPUs (Intel Xeon), summing to 31 min.", "r²SCAN single point, 4 runs (72 atoms): from 37 s (1 k-point, cell with vacuum) to 2.2 min (12 k-points) on 4 vCPUs, summing to 4.8 min.", "r²SCAN single point, 17 runs: from 26 s (72 atoms, 2 k-points, cell with vacuum) to 3.6 min (144 atoms, 4 k-points, cell with vacuum) on 16 vCPUs (Intel Xeon), summing to 21 min.", "r²SCAN single point with band energies, 7 runs (4 k-points): from 48 s (72 atoms, bands at 1 k-point) to 12 min (144 atoms, bands at 12 k-points, cell with vacuum) on 16 vCPUs, summing to 53 min.", "HSE06 single point (72 atoms, 2 k-points): 27 s on 32 vCPUs (AMD EPYC).", "HSE06 single point, 6 runs (72 atoms, cell with vacuum): from 68 s (1 k-point) to 2.8 min (2 k-points) on 16 vCPUs (Intel Xeon), summing to 13 min.", "Together these used 37 vCPU-hours.", "These runs were for 6 cuts of its faces together."]}}